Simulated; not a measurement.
{"formula": "C20H22N8Pd", "space_group": "P-1", "property": "orbital make-up of the electronic states", "method": {"name": "r²SCAN+rVV10, with Löwdin's projections of the states", "program": "our DFT code", "known_error": "In our tests on 61 crystals, our DFT code and VASP agreed within 0.05 eV on a centre and 1 point on a share nine times in ten, but another choice of orbitals often changes a share by 10 to 60% of itself, and typically moves a centre by 0.1 eV, or by 0.3 for an early metal's d and 0.7 for a metal's p."}, "notes": ["Our DFT code projects the states on free atoms' orbitals, made orthogonal by Löwdin's method, and our own script averages over energy, so counts and shares are approximate.", "A shell's centre is the mean energy of the middle 80% of its filled states, over all its element's atoms, and its marks are the means around their 10% and 90% points. Its count includes its share of the bonds, so a formally empty shell has one too.", "Energies are from the valence-band top, and states are counted down to −12 eV. A shell may have gaps between its marks, so its centre is a mean and needn't be a level. Weight in a distant band can pull a mark far out, and the centre too.", "The shares of the highest filled and the lowest empty state are means over any states that are degenerate with them. Those within 0.3 eV can differ, since a flatter band nearby can outweigh that state.", "The rest of the states lies in shells that aren't named, such as most elements' outer s, or in no orbital, as between the atoms. Most metals' empty p shells aren't projected on, so their neighbours' counts and shares take in part of that weight.", "The remaining notes are on the crystal's structure and ground state.", "In a crystal of molecules, the gap in r²SCAN+rVV10 was typically 35 to 45% narrower than by G₀W₀ in our tests."], "caution": "Some of these results are doubtful; see the notes after them.", "values": {"filled_shells": {"Pd 4d": {"electrons_per_atom": 8.7, "centre_eV": -2.04, "lower_mark_eV": -5.8, "upper_mark_eV": -0.4}, "C 2p": {"electrons_per_atom": 2.8, "centre_eV": -5.3, "lower_mark_eV": -9.7, "upper_mark_eV": -2.1}, "N 2p": {"electrons_per_atom": 3.5, "centre_eV": -4.48, "lower_mark_eV": -9.5, "upper_mark_eV": -1.2}, "H 1s": {"electrons_per_atom": 0.7, "centre_eV": -5.61, "lower_mark_eV": -10.2, "upper_mark_eV": -3.1}}, "shares_within_0.3_eV_of_the_valence_band_top_percent": {"C 2p": 40, "Pd 4d": 30, "N 2p": 27, "H 1s": 1, "the rest": 2}, "shares_within_0.3_eV_of_the_conduction_band_bottom_percent": {"C 2p": 57, "N 2p": 37, "the rest": 5}, "shares_of_the_highest_filled_state_percent": {"C 2p": 43, "N 2p": 27, "Pd 4d": 26, "H 1s": 1, "the rest": 2}, "shares_of_the_lowest_empty_state_percent": {"C 2p": 54, "N 2p": 40, "the rest": 6}}, "structure": {"cell": {"a": 5.494, "b": 8.287, "c": 10.631, "alpha": 88.56, "beta": 78.82, "gamma": 75.45}, "sites": [["Pd", "1a", 0, 0, 0], ["C", "2i", 0.0063, 0.4078, 0.7404], ["C", "2i", 0.0426, 0.7339, 0.199], ["C", "2i", 0.1647, 0.4894, 0.7863], ["C", "2i", 0.2153, 0.285, 0.9478], ["C", "2i", 0.2722, 0.427, 0.8905], ["C", "2i", 0.3039, 0.2089, 0.0594], ["C", "2i", 0.3218, 0.7536, 0.4779], ["C", "2i", 0.3866, 0.8859, 0.6761], ["C", "2i", 0.4638, 0.128, 0.2198], ["C", "2i", 0.4945, 0.2454, 0.432], ["N", "2i", 0.0591, 0.2066, 0.9025], ["N", "2i", 0.2241, 0.0733, 0.1018], ["N", "2i", 0.3255, 0.0198, 0.205], ["N", "2i", 0.4554, 0.2487, 0.1314], ["H", "2i", 0.0822, 0.5464, 0.3404], ["H", "2i", 0.1652, 0.8032, 0.2299], ["H", "2i", 0.1508, 0.7176, 0.5288], ["H", "2i", 0.2028, 0.6024, 0.743], ["H", "2i", 0.1929, 0.8754, 0.718], ["H", "2i", 0.2584, 0.8767, 0.4385], ["H", "2i", 0.3157, 0.2213, 0.485], ["H", "2i", 0.3659, 1.0106, 0.6367], ["H", "2i", 0.3945, 0.4901, 0.9276], ["H", "2i", 0.412, 0.6666, 0.397], ["H", "2i", 0.4415, 0.3684, 0.3901]], "relaxed_in": "r²SCAN+rVV10", "starting_structure": "a measured one from the Crystallography Open Database"}, "ground_state": {"method": "r²SCAN+rVV10", "program": "our DFT code", "energy_above_hull_meV_per_atom": 176, "magnetic_order": "none"}, "notes_on_the_results": {"notes": ["What a shell has below the lowest energy that is counted, as in the 2s bands of N, O and F, is left out, so its count can be short. That limit may run through a band here, so the marks and centres of H 1s may depend on it.", "The remaining notes are on the crystal's structure and ground state.", "Its volume ends 5% smaller than in the measured structure from which it began. The calculation leaves out thermal and zero-point expansion."]}, "run_times": {"this_property": ["Our DFT code, r²SCAN+rVV10 single point with density of states (51 atoms, 45 k-points, 462-point k-mesh for the density of states): 84 s on 16 vCPUs (AMD EPYC)."]}}